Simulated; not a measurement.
{"formula": "Ba3CuTa2O9", "space_group": "C2/m", "property": "refractive index and optical absorption", "method": {"name": "r²SCAN by independent particles, moved to HSE06's gap, without excitons, local fields, phonons or spin–orbit coupling", "program": "dft", "known_error": "We have no test on magnets, and in our tests on 54 other crystals with direct gaps over 1.2 eV, it missed the refractive index measured below the gap by 3% on average."}, "notes": ["The onsets share the error of HSE06's gap. In our tests on nine magnetic oxides of copper, HSE06's gap was always wider than the measured one, by 1.4 eV on average.", "The remaining notes are on the crystal's structure and ground state.", "r²SCAN can choose the wrong magnetic order, or give one to a crystal that really has none."], "caution": "Some of these results are doubtful; see the notes after them.", "structure": {"cell": {"a": 9.886, "b": 5.854, "c": 7.119, "beta": 92.72}, "sites": [["Ba", "2a", 0, 0, 0], ["Ba", "4i", 0.336, 0, 0.3391], ["Cu", "2c", 0, 0, 0.5], ["Ta", "4i", 0.3293, 0, 0.8245], ["O", "2b", 0, 0.5, 0], ["O", "4e", 0.25, 0.25, 0], ["O", "4i", 0.1593, 0, 0.6737], ["O", "8j", 0.0941, 0.2629, 0.322]], "relaxed_in": "r²SCAN", "starting_structure": "a calculated one from the Open Quantum Materials Database"}, "values": {"refractive_index_at_long_wavelengths": 2.0, "electronic_permittivity": 4.02, "refractive_index_at_589_nm": 2.04, "refractive_index_at_589_nm_by_polarisation": {"at 30° from c": 2.02, "along b": 2.03, "at 33° from a": 2.06}, "birefringence_at_long_wavelengths": 0.032, "birefringence_at_589_nm": 0.035, "abbe_number": 39, "onset_of_direct_absorption_at_1_per_μm_eV": 3.73, "onset_above_band_gap_eV": 0.1, "onset_of_direct_absorption_at_10_per_μm_eV": 4.64, "direct_absorption_at_589_nm_per_μm": 0, "efficiency_of_an_ideal_solar_cell_0.5_μm_thick_by_direct_absorption_percent": 0.4}, "ground_state": {"method": "r²SCAN", "program": "dft", "energy_above_hull_meV_per_atom": 0, "magnetic_order": "antiferromagnetic"}, "notes_on_the_results": {"notes": ["Every transition is moved up by 2.63 eV, which makes the least direct gap 3.73 eV, as in HSE06. The band gap in HSE06 is 3.63 eV, and without phonons nothing is absorbed between the two.", "The transition across r²SCAN's least direct gap is forbidden or nearly so: its Kane energy 2|p|²/m is under 0.01 eV. No transition at that point up to 3.0 eV higher has a mean Kane energy of 1 eV.", "Some polarisation reaches 1 per μm at 3.73 eV, and each has done so by 4.31 eV. But they don't all reach it at once until 4.59 eV.", "Up to 11 eV, the mean ε₂, smoothed, has peaks of 0.59 at 3.9 eV, 0.77 at 4.7 eV, 0.72 at 5.2 eV and 5.4 at 8.8 eV.", "The shift exceeds the gap that it corrects, so the strength of the absorption near the edge is uncertain. Where that absorption is strong, the index is uncertain too, even at long wavelengths. In a magnet one shift for all transitions is crude, and those within an ion's own shell, which colour many such crystals, are missing.", "The remaining notes are on the crystal's structure and ground state.", "The crystal's relaxation began in space group P-3m1 with 15 atoms in the primitive cell, and didn't keep that symmetry.", "Without a U, the gap in r²SCAN of a compound with moments on an open d shell can be several times too narrow."]}, "run_times": {"this_property": ["HSE06 single point with band energies (30 atoms, 30 k-points, bands at 8 k-points, spin-polarised): 2.0 min on 16 vCPUs (AMD EPYC).", "r²SCAN single point with independent-particle optics, 2 runs (30 atoms, 108 k-points, spin-polarised): 95 s (1 k-point for the optics, 89 empty bands) and 47 min (139 empty bands) on 16 vCPUs (AMD EPYC).", "Together these used 13 vCPU-hours."]}}